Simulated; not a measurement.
{"formula": "Y4PtSe3", "space_group": "Cmmm", "property": "band gap", "method": {"name": "HSE06, without phonons or spin–orbit coupling", "program": "dft", "known_error": "In our tests HSE06 closed several narrow gaps, of up to 0.3 eV, and an optical one of 0.75 eV. A zero can also be false where the real crystal has a lower symmetry."}, "notes": ["The calculation keeps the crystal's symmetry, so it could miss a gap that needs orbitals or charges to order, or atoms to pair."], "values": {"band_gap_eV": 0.0, "band_gap_with_spin_orbit_eV": null}, "structure": {"cell": {"a": 8.316, "b": 11.694, "c": 4.024}, "sites": [["Y", "4g", 0.2689, 0, 0], ["Y", "4j", 0, 0.2559, 0.5], ["Pt", "2c", 0.5, 0, 0.5], ["Se", "2d", 0, 0, 0.5], ["Se", "4e", 0.25, 0.25, 0]], "relaxed_in": "r²SCAN", "starting_structure": "a calculated one from the Alexandria database"}, "ground_state": {"method": "r²SCAN", "program": "dft", "energy_above_hull_meV_per_atom": 29, "band_gap_eV": 0.0, "band_gap_with_spin_orbit_eV": 0.0, "magnetic_order": "none"}, "notes_on_the_results": {"notes": ["HSE06 with spin–orbit coupling wasn't run, since so plain a metal would have no gap with it either."]}, "run_times": {"this_property": ["HSE06 single point with band energies (8 atoms, 105 k-points, bands at 12 k-points): 29 s on 16 vCPUs (AMD EPYC).", "HSE06 single point (8 atoms, 105 k-points): 16 s on 16 vCPUs (AMD EPYC).", "Together these used 12 vCPU-minutes."]}}